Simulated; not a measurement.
{"formula": "Sc2Nb4Sn3C3", "space_group": "C2/c", "property": "Bader charges", "method": {"name": "r²SCAN, with Bader's analysis of the density", "program": "our DFT code", "known_error": "In our tests on over 100 crystals, our DFT code's and VASP's mean charges of an element differed by 0.01 e in the median, and by about 0.3 e at most, in perchlorates, where our DFT code's match a calculation with all the electrons."}, "notes": ["A Bader charge is not an oxidation state: in a salt it's usually smaller, and in an alloy it also counts how the atoms share the space.", "Our own script averages the atoms' charges, and gives any maximum of the density on a bond between two like atoms of a non-metal or metalloid to those atoms.", "Electrons between the atoms, as in an electride, count as an atom's unless the density has a maximum there.", "The values leave out spin–orbit coupling."], "values": {"mean_charges_e": {"Sc": 1.56, "Nb": 1.28, "Sn": -0.79, "C": -1.95}, "mean_basin_volumes_Å3": {"Sc": 10.3, "Nb": 14.5, "Sn": 26.1, "C": 13.1}}, "structure": {"cell": {"a": 9.761, "b": 5.639, "c": 14.609, "beta": 103}, "sites": [["Sc", "8f", 0.0495, 0.0802, 0.9095], ["Nb", "8f", 0.1099, 0.4089, 0.0807], ["Nb", "8f", 0.2269, 0.4197, 0.4192], ["Sn", "4e", 0, 0.5671, 0.25], ["Sn", "8f", 0.1754, 0.0909, 0.2517], ["C", "4c", 0.25, 0.25, 0], ["C", "8f", 0.0859, 0.2568, 0.5001]], "relaxed_in": "r²SCAN", "starting_structure": "a calculated one from the Open Quantum Materials Database"}, "ground_state": {"method": "r²SCAN", "program": "our DFT code", "energy_above_hull_meV_per_atom": 4, "magnetic_order": "none"}, "run_times": {"this_property": ["Our DFT code, r²SCAN single point with Bader charges (24 atoms, 243 k-points): 40 s on 16 vCPUs (Intel Xeon)."]}}